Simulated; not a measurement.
{"formula": "C20H14F4I2N2O4", "space_group": "P-1", "property": "band gap under pressure", "method": {"name": "r²SCAN+rVV10, from cells of slightly less and more volume with the shape and atoms relaxed, at 0 K", "program": "dft", "known_error": "In our tests of r²SCAN on nine mostly stiff crystals without moments, the gap's dE/d ln V was on average 1.0 eV from the measured one and its dE/dP 7 meV per GPa, though a soft crystal's error per GPa can be many times that."}, "notes": ["Its molecules, chains or layers are only weakly bound to one another, so the modulus, and any slope per GPa, is rough.", "The slopes leave out spin–orbit coupling, which can change them.", "The remaining notes are on the crystal's structure and ground state.", "In a crystal of molecules, the gap in r²SCAN+rVV10 was typically 35 to 45% narrower than by G₀W₀ in our tests."], "structure": {"cell": {"a": 3.991, "b": 10.545, "c": 12.545, "alpha": 92.09, "beta": 97.93, "gamma": 90.15}, "sites": [["C", "2i", -0.0058, 0.1247, 0.4723], ["C", "2i", 0.1134, 0.9099, 0.4323], ["C", "2i", 0.1099, 0.0353, 0.4024], ["C", "2i", 0.2994, 0.1403, 0.9608], ["C", "2i", 0.33, 0.6423, 0.0007], ["C", "2i", 0.3442, 0.2132, 0.874], ["C", "2i", 0.3928, 0.7202, 0.9192], ["C", "2i", 0.3975, 0.5906, 0.1931], ["C", "2i", 0.466, 0.6753, 0.1062], ["C", "2i", 0.4772, 0.4561, 0.6253], ["H", "2i", 0.1561, 0.0522, 0.9478], ["H", "2i", 0.1787, 0.5575, 0.9813], ["H", "2i", 0.2349, 0.1833, 0.7932], ["H", "2i", 0.2927, 0.6961, 0.8361], ["H", "2i", 0.2559, 0.5483, 0.3843], ["H", "2i", 0.3211, 0.4148, 0.5547], ["H", "2i", 0.408, 0.5545, 0.6408], ["O", "2i", 0.1926, 0.5043, 0.18], ["O", "2i", 0.414, 0.3796, 0.7129], ["N", "2i", 0.4259, 0.1727, 0.0624], ["I", "2i", 0.2551, 0.0868, 0.255], ["F", "2i", -0.0206, 0.2478, 0.4483], ["F", "2i", 0.2246, 0.8184, 0.3692]], "relaxed_in": "r²SCAN+rVV10", "starting_structure": "a measured one from the Crystallography Open Database"}, "values": {"gap_slope_with_pressure_meV_per_GPa": -159, "gap_slope_with_log_volume_eV": 1.65, "least_direct_gap_slope_with_log_volume_eV": 1.62, "hydrostatic_bulk_modulus_GPa": 10.4}, "ground_state": {"method": "r²SCAN+rVV10", "program": "dft", "energy_above_hull_meV_per_atom": 341, "band_gap_eV": 2.73, "band_gap_with_spin_orbit_eV": 2.67, "magnetic_order": "none"}, "notes_on_the_results": {"notes": ["With 2% less and more volume (steps of 0.02 in ln V), and the shape and atoms relaxed, the pressure changes by +0.23 and −0.19 GPa, which is a bulk modulus of 10.4 GPa. Each 1% of volume changes a by 0.40%, b by 0.57% and c by 0.01%, and the angles too.", "The r²SCAN+rVV10 gap changes by −34 meV when squeezed and by +32 meV when stretched, so dE/d ln V is 1.65 eV and dE/dP is −159.0 meV per GPa.", "The least direct gap changes by −34 meV when squeezed and by +31 meV when stretched, so its dE/d ln V is 1.62 eV and its dE/dP is −156.8 meV per GPa.", "The remaining notes are on the crystal's structure and ground state.", "Its volume ends 8% smaller than in the measured structure from which it began. The calculation leaves out thermal and zero-point expansion."]}, "run_times": {"this_property": ["r²SCAN+rVV10 relaxation in a fixed cell, 11 runs (46 atoms, 90 k-points): from 28 s (1 step) to 2.7 min (7 steps) on 16 vCPUs, summing to 19 min.", "r²SCAN+rVV10 single point with band energies, 3 runs (46 atoms, bands at 35 k-points): from 19 s (20 k-points) to 20 s (24 k-points) on 16 vCPUs (Intel Xeon), summing to 58 s.", "Together these used 5.2 vCPU-hours."]}}